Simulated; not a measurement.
{"formula": "La2Au2Zn15", "space_group": "R-3m", "property": "plasma frequency and Fermi velocity", "method": {"name": "r²SCAN", "program": "The DFT code and BoltzTraP2 26.3.1", "known_error": "In our tests on 28 metals, its plasma frequencies missed the measured ones by 13% in the median and were mostly too high, most of all in the magnets Fe and FeSn, at 1.7 and 2.6 times the measured."}, "notes": ["BoltzTraP2 interpolated the bands from 1353 irreducible k-points. The sums over the Fermi surface are at 300 K, without spin–orbit coupling. The plasma frequency is Drude's, unscreened. All electrons are taken to have one mean free path λ, which isn't calculated. Correlations that make electrons heavier are left out."], "values": {"plasma_frequency_eV": 3.64, "rms_fermi_velocity_1e5_m_per_s": 4.94, "resistivity_times_mean_free_path_1e-16_ohm_m2": 20.3, "lowest_plasma_frequency_eV": 3.5, "highest_plasma_frequency_eV": 3.89, "resistivity_times_mean_free_path_along_best_axis_1e-16_ohm_m2": 17.5, "resistivity_times_mean_free_path_along_worst_axis_1e-16_ohm_m2": 22.1}, "structure": {"cell": {"a": 9.074, "c": 13.306}, "sites": [["La", "6c", 0, 0, 0.3412], ["Au", "6c", 0, 0, 0.1096], ["Zn", "9d", 0.5, 0, 0.5], ["Zn", "18f", 0.2883, 0, 0], ["Zn", "18h", 0.1634, 0.8366, 0.4897]], "relaxed_in": "r²SCAN", "starting_structure": "a calculated one from the Alexandria database"}, "ground_state": {"method": "r²SCAN", "program": "dft", "energy_above_hull_meV_per_atom": 13, "magnetic_order": "none"}, "notes_on_the_results": {"notes": ["The plasma frequency is 3.50 eV in the ab plane and 3.89 along c, with a root mean square of 3.64. On their own k-mesh, these sums have 0.34 states per eV and atom at the Fermi level.", "The resistivity times λ is 22.1 × 10⁻¹⁶ Ω m² in the ab plane and 17.5 along c, with a harmonic mean of 20.3."]}, "run_times": {"this_property": ["r²SCAN single point with band energies, 9 runs (19 atoms, 175 k-points): from 13 s (bands at 35 k-points) to 2.6 min (bands at 1,353 k-points) on 16 vCPUs, summing to 8.4 min.", "BoltzTraP2, band interpolation and Boltzmann transport, 5 runs (19 atoms, 6 bands): from 5 s (35 irreducible k-points) to 15 s (1,353 irreducible k-points) on 4 vCPUs (AMD EPYC), summing to 36 s.", "Together these used 2.3 vCPU-hours."]}}